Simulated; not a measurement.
{"kind": "a ferroelectric domain wall's energy and its barrier to moving", "material": "BN", "phase": "wurtzite (P6₃mc), whose non-polar parent has flat hexagonal layers. That phase is assumed, and needn't be the stable one, nor switch in practice", "condition": "on its own relaxed lattice", "wall": "180° wall on (10-10), the zigzag inversion boundary IDB*", "method": "Plane-wave PAW DFT at 0 K, with no applied field and no zero-point energy, in our DFT code, whose builds are named with the runs below. The main method is r²SCAN+rVV10, on whose forces the structures were relaxed. The periodic cell has 36 sites and two walls, and is 20 Å long. Its first two vectors are the single domain's, and its third was free. The two domains were joined at a plane and relaxed, from 3 starts. The learned potential PET-MAD then relaxed 15 shaken or shifted copies of one wall, and found no other low form that passed our tests. The step is a climbing elastic band of 7 images, on which one wall moves by 2.20 Å to its next like place, everywhere at once. PET-MAD relaxed 4 starting paths, and DFT 1 of them, with steps that the potential proposed. All that was done again in r²SCAN and PBEsol, each from its own relaxed crystal. The values in LDA and HSE06 are single points on the main method's structures, stretched to each one's own lattice, which tend to agree better than separate relaxations would. Our DFT code's energies are on a 5×7×1 k-mesh through Γ, where the relaxations had it shifted, at a cutoff of 540 eV (510 in HSE06). Its search for lower electronic states was on for each of those points, which were closed shells, without spin. A real wall moves far more easily, by small nuclei and with the help of heat.", "numerical_checks": "In a few early wurtzites and PbTiO₃, VASP's wall energies and barriers on the same structures lay within 3% of these. In 19 walls a search three times as wide changed no energy by over 0.1%, and lowered no barrier by over 3.4 mJ/m² (7%). In short cells of 17 wurtzites and PbTiO₃ the RPA's wall energies lay 3 to 14% over r²SCAN's, and its barriers within 9%. In AgI, CuI and CuBr its energies were 25 to 290% higher, and its barriers up to 41%. In nine fluorites its energies lay within 3%, but for the Pbca wall's, which were about 10 mJ/m² (35 to 71%) lower, and its barriers were up to 54% higher. In longer cells GaN's values moved by under 1%, and the energy and barrier of PbTiO₃'s 90° wall by 1.5 and 11%.", "series": ["Domain walls in BN, on its own relaxed lattice, changing the wall", "The 180° wall on (10-10), the zigzag inversion boundary IDB*, in bulk BN that is strained across its polar axis, changing the biaxial strain", "The 180° wall on (10-10), the zigzag inversion boundary IDB*, in crystals of the wurtzite family on their own lattices, changing the crystal"], "lab_check": "No measured barrier or binding energy was found, nor any directly measured wall energy, so those are unchecked. The main method met five of six marks on walls' structure and gap, which were set beforehand. At GaN's (10-10) wall one domain's Ga layers lie 7.5 pm along c from the other's N layers, against a measured 8 ± 1 (7% less), and the wall expands by 4.7 pm, against 0 ± 4, which is the miss (1.7% of the planes' spacing; Labat et al., doi:10.1021/acsnano.5b03857). That plane is lower than (11-20), as is seen. The gap there is unchanged within 0.4%, where luminescence suggests a fall of 0.55% (arXiv:1607.04036). That met its mark only barely, so small changes of a gap shouldn't be trusted. In GaN with 31% Sc, the steps between facing columns are 2% larger for the metals, and 15% smaller for N, than those imaged in a film that its authors modelled at that share (arXiv:2312.08645).", "doubts": ["Some of these results are doubtful; see the notes after them."], "wall_energy_mJ_per_m2": {"r²SCAN+rVV10": 835.9, "r²SCAN": 812.7, "PBEsol": 825.3, "LDA": 874.9, "HSE06": 827.6}, "barrier_to_one_step_mJ_per_m2": {"r²SCAN+rVV10": 1618.4, "r²SCAN": 1614.5, "PBEsol": 1587.8, "LDA": 1662.1, "HSE06": 1700.5}, "agreement": "The methods agree on the sign of the wall's energy, and span 7% of the largest value. The methods agree on the sign of the barrier, and span 7% of the largest value.", "frame": "The wall lies in the xy plane, with the domain A above it and B below, and a step moves it upwards, so that B grows. From the non-polar parent, A's cations are shifted against its anions towards +x, and B's towards −x, and at a 90° wall both towards +z as well. A row is a line of atoms along x.", "in_r²SCAN+rVV10": {"single_domain": {"lattice_Å": {"a": 2.542, "c": 4.205}, "change_of_polarisation_as_the_wall_passes_by_Berry_phases_µC_per_cm2": 426.3}, "expansion_across_the_wall_pm": 3, "offset_of_A's_cation_lattice_from_B's_along_x_and_y_pm": [67, 0], "rows_across_the_wall": {"columns": "element, height above the wall (Å), shift along x (Å) from the middle of its three anions in the basal plane and the two along c", "rows": ["B -3.7 -0.526", "B -2.9 -0.530", "B -1.5 -0.535", "B -0.7 -0.455", "B 0.7 0.455", "B 1.5 0.535", "B 2.9 0.531", "B 3.7 0.526", "B 5.1 0.528"]}, "bonds_and_charges": {"about": "An ion's neighbours are the counter-ions within 1.27 times the mean of its three shortest bonds.", "in_a_domain": {"B": {"ions_by_number_of_neighbours": {"4": 2}, "shortest_mean_longest_bond_Å": [1.559, 1.563, 1.575], "least_and_most_Bader_charge": [2.26, 2.26]}, "N": {"least_and_most_Bader_charge": [-2.26, -2.26]}}, "within_2.9_Å_of_the_wall": {"B": {"ions_by_number_of_neighbours": {"4": 4}, "shortest_mean_longest_bond_Å": [1.542, 1.556, 1.572], "least_and_most_Bader_charge": [2.27, 2.28]}, "N": {"least_and_most_Bader_charge": [-2.28, -2.27]}}, "the_same_at_the_top_of_the_step": {"B": {"ions_by_number_of_neighbours": {"3": 1, "4": 4}, "shortest_mean_longest_bond_Å": [1.494, 1.545, 1.619], "least_and_most_Bader_charge": [2.27, 2.29]}, "N": {"least_and_most_Bader_charge": [-2.35, -2.22]}}}, "step": {"wall's_area_in_the_cell_Å2": 10.7, "images'_energies_meV": [0, 41, 577, 1079, 860, 850, 1080, 441, 0], "share_of_the_step's_dipole_by_formal_charges": [0.0, 0.02, 0.14, 0.31, 0.44, 0.55, 0.69, 0.88, 1.0], "furthest_move": "B, by 0.66 Å", "order": "The cell's 2 moving rows go one after another.", "field_that_would_tilt_every_image_below_the_start_to_first_order_MV_per_cm": 64.0}}, "in_r²SCAN": {"lattice_Å": {"a": 2.544, "c": 4.208}, "change_of_polarisation_as_the_wall_passes_by_Berry_phases_µC_per_cm2": 425.5}, "in_PBEsol": {"lattice_Å": {"a": 2.541, "c": 4.203}, "change_of_polarisation_as_the_wall_passes_by_Berry_phases_µC_per_cm2": 426.7}, "beyond_DFT": {"about": "Single points in a shorter cell, of 20 atoms, on the main method's structures and lattice. The RPA is on r²SCAN's orbitals, at 570 eV with a screening cutoff of 400 eV, and its convergence wasn't tested. Our DFT code warned of nothing.", "wall_energy_and_barrier_mJ_per_m2": {"RPA": [844, 1722], "r²SCAN": [813, 1634]}}, "band_edges": {"about": "On the k-mesh, with the potentials lined up in the middles of the domains.", "r²SCAN+rVV10": {"gap_of_a_single_domain_eV": 5.876, "gap_of_the_cell_with_walls_eV": 5.808, "shifts_of_its_valence_and_conduction_edges_eV": [0.0, -0.07]}, "HSE06": {"gap_of_a_single_domain_eV": 6.711, "gap_of_the_cell_with_walls_eV": 6.647, "shifts_of_its_valence_and_conduction_edges_eV": [0.0, -0.06]}}, "structure_in_r²SCAN+rVV10": {"about": "The atoms within 5.5 Å of the plane where the domains were joined, in Å.", "cell": [[4.205, 0.0, 0.0], [0.0, 2.542, 0.0], [0.0, 1.271, 19.866]], "atoms": ["B 1.759 1.271 -5.146", "N 0.183 1.271 -5.147", "B -0.343 1.271 -3.676", "N 2.286 1.271 -3.676", "B 1.757 0.000 -2.946", "N 0.183 0.000 -2.945", "B -0.347 0.000 -1.465", "N 2.295 0.000 -1.470", "B 1.758 1.271 -0.777", "N 0.188 1.271 -0.774", "B 0.325 1.271 0.788", "N 1.895 1.271 0.784", "B 2.430 2.542 1.475", "N -0.211 2.542 1.481", "B 0.327 2.542 2.956", "N 1.901 2.542 2.955", "B 2.427 1.271 3.687", "N -0.202 1.271 3.686", "B 0.326 1.271 5.155", "N 1.900 1.271 5.156"]}, "notes_on_the_results": {"doubts": ["In r²SCAN+rVV10: The band didn't fully converge, and the largest force at its top is 0.05 eV/Å.", "In r²SCAN: The band didn't fully converge, and the largest force at its top is 0.05 eV/Å."]}, "run_times": ["r²SCAN+rVV10 relaxation of the unit cell in our DFT code, with starts or steps proposed by the learned potential PET-MAD, and its Berry phases (4 atoms): 35 s on 8 vCPUs (AMD EPYC).", "r²SCAN+rVV10 relaxations and elastic bands of a clean wall in our DFT code, with starts or steps proposed by the learned potential PET-MAD, 2 runs (20 to 36 atoms): 134 to 422 s each on 16 vCPUs (AMD EPYC, Intel Xeon).", "r²SCAN+rVV10 single points in our DFT code, with a search for lower electronic states (36 atoms): 15 s on 16 vCPUs (AMD EPYC).", "LDA relaxation of the unit cell in our DFT code, with starts or steps proposed by the learned potential PET-MAD, and its Berry phases (4 atoms): 23 s on 8 vCPUs (AMD EPYC).", "LDA single points in our DFT code, with a search for lower electronic states (36 atoms): 14 s on 16 vCPUs (AMD EPYC).", "HSE06 relaxation of the unit cell in our DFT code, with starts or steps proposed by the learned potential PET-MAD (4 atoms): 23 s on 8 vCPUs (AMD EPYC).", "HSE06 single points in our DFT code, with a search for lower electronic states (36 atoms): 14 s on one H200.", "r²SCAN relaxation of the unit cell in our DFT code, with starts or steps proposed by the learned potential PET-MAD, and its Berry phases (4 atoms): 27 s on 8 vCPUs (AMD EPYC).", "r²SCAN relaxations and elastic bands of a clean wall in our DFT code, with starts or steps proposed by the learned potential PET-MAD (36 atoms): 237 s on 16 vCPUs (AMD EPYC).", "r²SCAN single points in our DFT code, with a search for lower electronic states (36 atoms): 15 s on 16 vCPUs (AMD EPYC).", "PBEsol relaxation of the unit cell in our DFT code, with starts or steps proposed by the learned potential PET-MAD, and its Berry phases (4 atoms): 21 s on 8 vCPUs (AMD EPYC).", "PBEsol relaxations and elastic bands of a clean wall in our DFT code, with starts or steps proposed by the learned potential PET-MAD (36 atoms): 154 s on 16 vCPUs (AMD EPYC).", "PBEsol single points in our DFT code, with a search for lower electronic states (36 atoms): 10 s on 16 vCPUs (AMD EPYC).", "single point with r²SCAN, then the RPA, in our DFT code, 3 runs (20 atoms): 12 to 14 s each on one H200."]}